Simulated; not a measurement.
{"formula": "Mg3Zn4", "space_group": "P6_3/m", "property": "orbital make-up of the electronic states", "method": {"name": "r²SCAN, with Löwdin's projections of the states", "program": "our DFT code", "known_error": "In our tests on 61 crystals, our DFT code and VASP agreed within 0.05 eV on a centre and 1 point on a share nine times in ten, but another choice of orbitals often changes a share by 10 to 60% of itself, and typically moves a centre by 0.1 eV, or by 0.3 for an early metal's d and 0.7 for a metal's p."}, "notes": ["Our DFT code projects the states on free atoms' orbitals, made orthogonal by Löwdin's method, and our own script averages over energy, so counts and shares are approximate.", "A shell's centre is the mean energy of the middle 80% of its filled states, over all its element's atoms, and its marks are the means around their 10% and 90% points. Its count includes its share of the bonds, so a formally empty shell has one too.", "In our tests against measurement (in arXiv:1505.05245 and arXiv:2007.11150), r²SCAN put the d states of Zn and Cd 1.6 to 3.2 eV too high.", "Energies are from the Fermi level, and states are counted down to −17 eV. A shell may have gaps between its marks, so its centre is a mean and needn't be a level. Weight in a distant band can pull a mark far out, and the centre too.", "Densities of states are of both spins, and are converged to about 5%, except beside narrow peaks and in dips. Those at the Fermi level are averaged over about 0.1 eV, so beside a steep edge they take in its tail."], "caution": "Some of these results are doubtful; see the notes after them.", "values": {"filled_shells": {"Zn 3d": {"electrons_per_atom": 10.0, "centre_eV": -7.8, "lower_mark_eV": -8.3, "upper_mark_eV": -7.5}}, "states_at_the_fermi_level_per_eV_per_atom": 0.24, "mean_states_per_eV_per_atom_in_ranges_from_the_fermi_level": {"−1.5 to 0 eV": 0.28, "−0.3 to 0 eV": 0.27, "0 to 0.3 eV": 0.28, "0 to 1.5 eV": 0.32}, "shares_at_the_fermi_level_percent": {"Zn 3d": 1, "the rest": 99}, "states_at_the_fermi_level_per_eV_per_atom_of_its_element": {"Zn 3d": 0.005}}, "structure": {"cell": {"a": 7.771, "c": 4.534}, "sites": [["Mg", "6h", 0.4561, 0.0964, 0.25], ["Zn", "2c", "1/3", "2/3", 0.25], ["Zn", "6h", 0.0511, 0.8254, 0.25]], "relaxed_in": "r²SCAN", "starting_structure": "a calculated one from the Open Quantum Materials Database"}, "ground_state": {"method": "r²SCAN", "program": "our DFT code", "energy_above_hull_meV_per_atom": 99, "magnetic_order": "none"}, "notes_on_the_results": {"notes": ["Within 1.5 eV of the Fermi level the density of states, per eV and atom and averaged over about 0.1 eV, is highest (0.36) at +1.35 eV. Within 1.5 eV of the Fermi level it is lowest (0.24) at the Fermi level.", "The rest of the states lies in shells that aren't named, such as most elements' outer s, or in no orbital, as between the atoms. At the Fermi level it is so large that the named shells are a poor description. Most metals' empty p shells aren't projected on, so their neighbours' counts and shares take in part of that weight."]}, "run_times": {"this_property": ["Our DFT code, r²SCAN single point with density of states (14 atoms, 288 k-points, 1,500-point k-mesh for the density of states): 23 s on 16 vCPUs (Intel Xeon)."]}}